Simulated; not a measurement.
{"formula": "TlBrF2", "space_group": "C2/m", "property": "refractive index and optical absorption", "method": {"name": "r²SCAN+rVV10 by independent particles, moved to HSE06's gap, without excitons, local fields, phonons or spin–orbit coupling", "program": "dft", "known_error": "In our tests on 54 crystals with direct gaps over 1.2 eV, it missed the refractive index measured below the gap by 3% on average, while Abbe numbers were about a quarter too high, and absorption near the edge was often only half the measured."}, "notes": ["Local fields would lower the index and the absorption most for light polarised perpendicular to its layers. In our tests on four layered semiconductors, that index less the one within the layers was 0.2 to 0.6 too high, so a large birefringence may be half the real one, and a small one many times too small or of the wrong sign. If p, d or f levels of Tl form a band edge, spin–orbit coupling mixes them, which can shrink the spread between polarisations.", "The onsets share the error of HSE06's gap. In our tests on 150 semiconductors to which it gave 1 to 4 eV, HSE06 missed the measured gap by 0.3 eV on average, and was up to about 1 eV too narrow in ionic ones.", "The remaining notes are on the crystal's structure and ground state.", "The gap of a halide in r²SCAN+rVV10 is typically 25 to 35% too narrow, by our tests."], "caution": "Some of these results are doubtful; see the notes after them.", "structure": {"cell": {"a": 5.649, "b": 11.596, "c": 5.147, "beta": 95.97}, "sites": [["Tl", "4g", 0, 0.162, 0], ["Br", "4i", 0.2479, 0, 0.2829], ["F", "8j", 0.1958, 0.3001, 0.2249]], "relaxed_in": "r²SCAN+rVV10", "starting_structure": "a calculated one, made by putting other elements into a structure from the Materials Project or the Crystallography Open Database and relaxing it with the learned potential PET-OMat"}, "values": {"refractive_index_at_long_wavelengths": 1.93, "electronic_permittivity": 3.72, "refractive_index_at_589_nm": 2.03, "refractive_index_at_589_nm_by_polarisation": {"at 40° from c": 1.76, "along b": 2.03, "at 46° from a": 2.26}, "birefringence_at_long_wavelengths": 0.381, "birefringence_at_589_nm": 0.506, "abbe_number": null, "onset_of_direct_absorption_at_1_per_μm_eV": 2.73, "onset_above_band_gap_eV": 0.2, "onset_of_direct_absorption_at_10_per_μm_eV": 3.54, "direct_absorption_at_589_nm_per_μm": 0, "efficiency_of_an_ideal_solar_cell_0.5_μm_thick_by_direct_absorption_percent": 7.4}, "ground_state": {"method": "r²SCAN+rVV10", "program": "dft", "energy_above_hull_meV_per_atom": 58, "magnetic_order": "none"}, "notes_on_the_results": {"notes": ["Every transition is moved up by 0.71 eV, which makes the least direct gap 2.69 eV, as in HSE06. The band gap in HSE06 is 2.53 eV, and without phonons nothing is absorbed between the two.", "The transition across r²SCAN+rVV10's least direct gap, at Γ, is allowed: its Kane energy 2|p|²/m is 1.28 eV, as a mean over polarisations.", "Some polarisation reaches 1 per μm at 2.70 eV, and at 3.53 eV all of them do, a spread of 0.83 eV. The first polarisation lies at 31° from a and the last along b, 90° apart.", "Up to 10 eV, the mean ε₂, smoothed by 0.1 eV, has peaks of 3.8 at 4.4 eV, 3.2 at 5.0 eV, 3.0 at 5.7 eV and 2.9 at 7.4 eV.", "The mean index rises by 0.1088 from 656 to 486 nm, for an Abbe number of 9.4, which doesn't count, since the crystal absorbs at or near those wavelengths.", "Sunlight (AM1.5G) offers 5.8 mA/cm² above the band gap of 2.53 eV, of which a film 500 nm thick on a mirror, with no reflection at its front, absorbs 3.6 by direct transitions. With only the radiative loss of a perfect absorber with that gap, a film's efficiency would be 7.4%.", "Spin–orbit coupling, which is left out, narrows the least direct gap by 0.06 eV, and may move the onsets by as much."]}, "run_times": {"this_property": ["HSE06 single point with band energies (8 atoms, 64 k-points, bands at 2 k-points): 12 s on 16 vCPUs (AMD EPYC).", "r²SCAN+rVV10 single point with independent-particle optics (8 atoms, 108 k-points, 67 bands, k·p interpolation between the k-points): 95 s on 4 vCPUs (Intel Xeon).", "r²SCAN+rVV10 single point with independent-particle optics (8 atoms, 108 k-points, 1 k-point for the optics, 14 empty bands): 19 s on 4 vCPUs (Intel Xeon).", "Together these used 11 vCPU-minutes."]}}